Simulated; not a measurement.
{"property": "adsorption energy", "adsorbate": "Ru(acac)3", "adsorbate_name": "tris(acetylacetonato)ruthenium", "adsorbate_formula": "C15H21O6Ru", "surface": "Ru(0001), with a quarter layer of O in hcp hollows (2×2)", "series": ["Adsorption of compounds of Ru on Ru(0001), with a quarter layer of O in hcp hollows (2×2), changing the ligands", "Adsorption of Ru(acac)3 on metals with adsorbed O, changing the metal, with its usual cover of O", "Adsorption of Ru(acac)3 on the metals, nitrides and oxides that meet in selective deposition, changing the surface", "Adsorption of Ru(acac)3 on Ru(0001), changing how the surface is ended"], "definition": "The energy of the slab with one adsorbate, less those of the relaxed clean slab and the free adsorbate, so that a negative one means binding. It has no zero-point, thermal or spin–orbit term.", "method": "Plane-wave PAW DFT, with a dipole correction and Gaussian smearing of 0.2 eV, extrapolated to none. r²SCAN+rVV10 relaxed the slabs at a cutoff of 570 eV with a shifted 2×2 mesh, and their energies are single points with a shifted 3×3 mesh. rev-vdW-DF2 and vdW-DF2 each relaxed the lowest structure and its references again, with no search of its own (so a looser form may be lower in it) and with the slab scaled to its own lattice, at 510 eV (570 for vdW-DF2). The free adsorbate is in a box, at Γ with 0.01 eV of smearing, relaxed from a conformer that the learned potential OrbMol chose. The DFT code's cutoffs are the middle of a smooth edge, and its single points have its search for lower electronic states. The slab's runs have no spin, and that with the adsorbate was tested for a magnetic state.", "slab": "The slab was cut from the bulk crystal, with 4 atomic layers. The lowest 2 are held at the bulk's places. Its pattern was then repeated in a wider cell. Its cell has 112 Ru and 7 O, and one adsorbate on one side, which is 0.57 per nm².", "search": "The learned potential PET-MAD with D3 and another learned potential proposed poses from 240 starts and 64 further moves. DFT took a few steps in 10 trials, and went on to relax 3. The search was for the whole molecule, and didn't look for its reactions, whose products may lie much lower. Starts were put in contact, so a barrier may lie between the gas and a structure here.", "known_errors": "This sort of face wasn't checked against measurements. On others r²SCAN+rVV10 mostly bound small adsorbates too strongly, with mean errors of 23% for atoms, radicals and CO on bare metals, 31% for other molecules there and 41% on bare conducting compounds. Against the RPA on its own structures, on Cu, Ru, Mo and TiN, r²SCAN+rVV10 bound molecules more strongly by 0.42 eV on average (44%, in 38 cases), and atoms and radicals by 0.45 eV (12%, in 17). rev-vdW-DF2 did so by 21% and 13%. In 70 random cases, two searches that were at least as thorough as this one differed by over 0.05 eV in five (by up to 1.2 eV, or about 50%), and in a sixth only one of them found a minimum with the molecule whole. So a lower structure is missed in a few per cent or more. In 25 cases, 1.3 to 2 times the area moved the energy by 0.02 eV on average (1%), and 0.19 at most. On ten metallic faces two more held layers moved CO's and O's energies by 0.06 eV on average (2%), and by 0.13 at most.", "doubts": ["Some of these results are doubtful; see the notes after them."], "adsorption_energy_eV": {"r²SCAN+rVV10": -2.46, "rev-vdW-DF2": -1.93, "vdW-DF2": -1.51}, "agreement": "The 3 functionals agree on the sign. They span 0.95 eV, or 39% of r²SCAN+rVV10's value.", "in_r²SCAN+rVV10": {"geometry": {"about": "A bond here is a distance within 0.4 Å of the sum of two covalent radii, or 0.3 Å with H.", "binding": "Its Ru is bonded to 1 O of the surface; 3 of its O are each bonded to 1 Ru of the surface. Within the adsorbate 1 Ru–O bond opened.", "bonds_to_the_surface": {"adsorbate Ru (which had bonds to 6 O) to surface O (which had bonds to 3 Ru)": {"ang": [2.01], "bond_index_ICOBI": [0.39]}, "adsorbate O (which had bonds to 1 C and 1 Ru) to surface Ru": {"ang": [2.06, 2.38], "bond_index_ICOBI": [0.29, 0.17]}, "adsorbate O (which had bonds to 1 C and 1 Ru) to surface Ru (which had 1 O among its neighbours)": {"ang": [2.38], "bond_index_ICOBI": [0.16]}}, "height_of_its_lowest_O_over_the_outermost_O_ang": 0.82, "its_most_changed_bonds_free_and_adsorbed_ang": {"Ru–O": [[1.995, 3.554], [2.013, 2.211], [2.013, 2.127], [1.995, 2.002]], "C–O": [[1.268, 1.309], [1.268, 1.293], [1.282, 1.261], [1.277, 1.283]], "C–C": [[1.406, 1.378], [1.393, 1.413], [1.502, 1.487], [1.502, 1.492]]}, "largest_move_in_the_slab_but_for_H_ang": {"O": 0.08}, "shortest_distance_to_its_periodic_images_ang": 4.75}, "parts_of_the_energy_eV": {"straining_the_slab": 0.23, "straining_the_adsorbate": 3.05, "between_its_periodic_images_without_the_slab": -0.01, "joining_the_two_in_those_shapes": -5.73}, "rVV10's_term_within_the_whole_eV": -1.74, "bader_charges_e": {"net_on_the_adsorbate's_atoms": -0.22, "at_its_closest_bonds_before_and_after": {"adsorbate Ru (which had bonds to 6 O)": [1.73, 1.48], "surface O (which had bonds to 3 Ru)": [-0.93, -1.0], "surface Ru (which had 1 O among its neighbours)": [0.24, 0.37], "adsorbate O (which had bonds to 1 C and 1 Ru)": [-1.15, -1.2]}}, "dipole_of_the_free_adsorbate_debye": 0.64, "work_function_clean_and_covered_eV": [5.29, 3.84], "d_band_centre_of_the_clean_site_from_the_fermi_level_eV": {"Ru": -1.64}, "moments_muB": {"free_adsorbate": 1.0, "clean_slab": 0.0, "slab_with_the_adsorbate": 0.0, "of_which_on_the_adsorbate_by_hirshfeld": 0.0}, "other_relaxed_structures": [{"binding": "3 of its C are each bonded to 1 Ru of the surface; 3 of its O are each bonded to 1 Ru of the surface. Within the slab 1 Ru–O bond opened and 1 Ru–O bond formed.", "closest_bonds": ["adsorbate C (which had bonds to 2 C and 1 O) to surface Ru (which had 1 O among its neighbours), 2.19 Å", "adsorbate O (which had bonds to 1 C and 1 Ru) to surface Ru, 2.09 Å"], "moment_muB": 0.9, "energy_from_the_same_zero_eV": -1.79}], "structure": {"about": "In Å, from the slab's nearest atom, with z along the outward normal.", "cell_ang": [[14.271, 0.0, 0.0], [-7.136, 12.359, 0.0], [0.0, 0.0, 31.0]], "adsorbate": ["Ru -0.62 -1.04 1.61", "C 3.11 0.71 2.67", "C 1.64 0.60 2.38", "O 1.23 -0.60 2.21", "C 0.84 1.74 2.37", "C -0.56 1.76 2.34", "C -1.28 3.06 2.58", "O -1.32 0.76 2.15", "H 3.30 0.46 3.71", "H 3.48 1.72 2.47", "H 3.66 0.00 2.05", "H 1.34 2.69 2.51", "H -1.63 3.08 3.62", "H -2.15 3.13 1.93", "H -0.63 3.92 2.41", "C -4.92 1.53 2.61", "C -4.13 0.43 1.96", "O -3.62 0.70 0.85", "C -4.12 -0.85 2.57", "C -3.49 -1.97 2.07", "C -3.85 -3.34 2.54", "O -2.58 -1.92 1.13", "H -5.12 1.33 3.66", "H -4.39 2.48 2.50", "H -5.87 1.64 2.07", "H -4.75 -0.97 3.44", "H -2.94 -3.92 2.74", "H -4.37 -3.84 1.71", "H -4.51 -3.33 3.40", "C -1.29 -2.88 5.39", "C -0.76 -2.69 4.00", "O -1.13 -1.60 3.45", "C 0.08 -3.64 3.44", "C 0.67 -3.66 2.17", "C 1.73 -4.68 1.96", "O 0.38 -2.86 1.19", "H -0.95 -2.05 6.02", "H -0.96 -3.82 5.83", "H -2.38 -2.84 5.37", "H 0.38 -4.45 4.09", "H 1.96 -5.21 2.88", "H 1.42 -5.42 1.20", "H 2.64 -4.20 1.58"], "nearest_atoms_of_the_slab": ["O 0.00 0.00 0.00", "Ru -3.14 0.58 -1.15", "O 4.04 -3.54 0.03", "Ru -3.52 -2.10 -1.05", "Ru 0.95 -2.96 -1.12", "Ru 0.54 -5.64 -1.12", "O -4.13 3.53 0.02", "O -5.23 -1.77 -0.01", "O -1.08 -5.33 0.04", "Ru 2.96 -4.79 -1.12", "Ru -1.10 -1.24 -1.13", "O 5.04 1.75 0.05", "Ru -5.23 2.29 -1.12", "Ru -5.73 -0.22 -1.13", "Ru -4.15 -4.74 -1.19", "Ru -2.51 3.22 -1.11", "Ru -1.62 -3.80 -1.13", "Ru 2.46 -7.28 -1.11", "O 0.96 5.27 0.05", "Ru 3.98 0.52 -1.10", "Ru 1.62 -0.33 -1.13", "Ru -0.60 1.58 -1.12", "Ru -6.25 -3.04 -1.11", "Ru -0.11 4.05 -1.11", "Ru 3.50 -1.99 -1.10", "Ru -7.62 1.44 -1.10", "Ru 1.97 2.33 -1.20"]}}, "as_the_other_functionals_relaxed_it": {"rev-vdW-DF2": {"lattice_longer_by_percent": 0.5, "binding": "Its Ru is bonded to 1 O of the surface; 2 of its O are each bonded to 1 Ru of the surface. Within the adsorbate 1 Ru–O bond opened.", "bond_from_its_Ru_to_O_ang": 2.01}, "vdW-DF2": {"lattice_longer_by_percent": 3.6, "binding": "Its Ru is bonded to 1 O of the surface; 1 of its O is bonded to 1 Ru of the surface. Within the adsorbate 1 Ru–O bond opened.", "bond_from_its_Ru_to_O_ang": 2.05}}, "orbital_levels_from_the_vacuum_eV": {"about": "An empty level within 1.2 eV of the vacuum is left out.", "r²SCAN+rVV10": {"free_adsorbate": {"highest_filled": -4.09, "lowest_empty": -3.24}}}, "notes_on_the_results": {"doubts": ["It counts as whole, but has 1 Ru–O bond stretched by over 18%, and so has gone part of the way to a reaction."]}, "runs_below": "They are those on the slab with its adsorbate, and any that ran out of memory. The references' had like inputs, and are left out with their warnings. The first steps were stopped after six on purpose, which the DFT code can call a failure.", "run_times": ["relaxations with a learned potential, and not DFT (162 atoms): 74 s on one shared H100.", "search for poses with the learned potential PET-MAD-S 1.6.0 and D3 (162 atoms): 3,479 s on 16 vCPUs (AMD EPYC).", "r²SCAN+rVV10 first steps from several poses in the DFT code, 3 runs (162 atoms): 1,860 to 3,641 s each on 32 vCPUs (AMD EPYC).", "r²SCAN+rVV10 relaxation, 3 runs (162 atoms): 2,611 to 3,107 s each on 32 vCPUs (AMD EPYC).", "r²SCAN+rVV10 single point, 2 runs (162 atoms): 2,068 to 3,016 s each on 60 vCPUs (Intel Xeon).", "rev-vdW-DF2 relaxation (162 atoms): 1,845 s on 16 vCPUs (AMD EPYC).", "rev-vdW-DF2 single point (162 atoms): 145 s on 32 vCPUs (AMD EPYC).", "vdW-DF2 relaxation (162 atoms): 1,824 s on 16 vCPUs (AMD EPYC).", "vdW-DF2 single point (162 atoms): 181 s on 32 vCPUs (AMD EPYC)."]}